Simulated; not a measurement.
{"formula": "SrHfO3", "space_group": "Pnma", "property": "infrared spectrum", "method": {"name": "r²SCAN, from the harmonic vibrations at Γ and the Born charges", "program": "dft", "known_error": "In our tests of r²SCAN on 200 measured infrared and Raman lines of 41 crystals, half of the frequencies were within 1.6% and nine in ten within 7%, soft ones worst, but no intensity was compared with a measurement."}, "notes": ["By symmetry, the optical modes are 7Ag + 5B1g + 7B2g + 5B3g, seen in Raman spectra alone; 9B1u + 7B2u + 9B3u, seen in infrared spectra alone; and 8Au, seen in neither.", "The lines are at their harmonic, transverse frequencies. Stability away from Γ wasn't calculated. Only some are described one by one, mostly the strongest. Intensities are areas, averaged over directions and for a mole of the formula as it's written. A relative one has the largest as 100, and is null where symmetry forbids the line. Brackets give the direction of the field that is absorbed. Only the main shares of the kinetic energy are given. A line with no motion named may still stretch bonds.", "The values leave out spin–orbit coupling.", "The remaining notes are on the crystal's structure and ground state.", "The gap in r²SCAN is typically 20 to 30% too narrow, by our tests.", "With spin–orbit coupling a gap in r²SCAN is usually too narrow, so it needn't be nearer the real one than the gap without."], "caution": "Some of these results are doubtful; see the notes after them.", "structure": {"cell": {"a": 5.798, "b": 8.164, "c": 5.769}, "sites": [["Sr", "4c", 0.0264, 0.25, 0.4943], ["Hf", "4a", 0, 0, 0], ["O", "4c", 0.4848, 0.25, 0.5696], ["O", "8d", 0.2178, 0.5365, 0.7176]], "relaxed_in": "r²SCAN", "starting_structure": "a calculated one from the Materials Project"}, "values": {"infrared_active_lines": 25, "strongest_line_cm-1": 523, "its_intensity_km_per_mol": 628, "total_intensity_km_per_mol": 5507, "highest_polar_longitudinal_frequency_cm-1": 706, "lines": [{"frequency_cm-1": 87, "symmetry": "Au", "relative_intensity": null, "raman_active": false, "kinetic_energy": "Hf 61%, Sr 27%"}, {"frequency_cm-1": 192, "symmetry": "B2u (∥ b)", "relative_intensity": 89, "raman_active": false, "kinetic_energy": "Hf 59%, O 40%"}, {"frequency_cm-1": 207, "symmetry": "B3u (∥ a)", "relative_intensity": 91, "raman_active": false, "kinetic_energy": "O 70%, Hf 26%"}, {"frequency_cm-1": 237, "symmetry": "B3u (∥ a)", "relative_intensity": 59, "raman_active": false, "kinetic_energy": "O 65%, Hf 32%"}, {"frequency_cm-1": 273, "symmetry": "B2u (∥ b)", "relative_intensity": 68, "raman_active": false, "kinetic_energy": "O 71%, Hf 29%"}, {"frequency_cm-1": 287, "symmetry": "B1u (∥ c)", "relative_intensity": 65, "raman_active": false, "kinetic_energy": "O 83%"}, {"frequency_cm-1": 523, "symmetry": "B3u (∥ a)", "relative_intensity": 100, "raman_active": false, "kinetic_energy": "O 99%", "motion": "stretches Hf–O"}, {"frequency_cm-1": 529, "symmetry": "B2u (∥ b)", "relative_intensity": 95, "raman_active": false, "kinetic_energy": "O 99%", "motion": "stretches Hf–O"}, {"frequency_cm-1": 539, "symmetry": "B1u (∥ c)", "relative_intensity": 86, "raman_active": false, "kinetic_energy": "O 99%", "motion": "stretches Hf–O"}, {"frequency_cm-1": 813, "symmetry": "B3g", "relative_intensity": null, "raman_active": true, "kinetic_energy": "O 100%", "motion": "stretches Hf–O"}], "all_absorbing_lines_cm-1": [92, 96, 100, 127, 131, 143, 169, 186, 192, 196, 207, 217, 229, 233, 237, 273, 287, 303, 338, 359, 434, 509, 523, 529, 539], "their_relative_intensities": [2, 3, 7, 23, 22, 9, 8, 30, 89, 56, 91, 12, 1, 34, 59, 68, 65, 14, 0, 1, 2, 0, 100, 95, 86]}, "ground_state": {"method": "r²SCAN", "program": "dft", "energy_above_hull_meV_per_atom": 0, "magnetic_order": "none"}, "notes_on_the_results": {"notes": ["The second strongest line, at 529 cm⁻¹, is 95% as strong as the strongest, so a small error could make them change places.", "The Born charges, as means over directions and each element's atoms, are 2.49 for Sr, 5.63 for Hf and −2.71 for O."]}, "run_times": {"this_property": ["r²SCAN DFPT Γ-point phonons, permittivity and Born charges with their ground state (20 atoms, 36 k-points, 144-point k-mesh for the field's response in a reduced basis): 19 min on 16 vCPUs (Intel Xeon)."]}}